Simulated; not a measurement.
{"material": "amorphous Al₇₄Zr₁₆Nb₁₀ oxide", "family": "amorphous high-κ oxides", "design": {"base": "Al", "second": "Zr", "second_percent": 16, "third": "Nb", "third_percent": 10, "fourth": null, "fourth_percent": 0, "nitrogen": 0}, "nominal_atomic_percent": {"Al": 27.61, "Nb": 3.73, "O": 62.69, "Zr": 5.97}, "method": "The learned potential PET-MAD-S 1.6 cooled 6 melts of about 101 atoms (starting temperature 3000 to 3300 K) at 67 to 74 K/ps, with its pressure corrected to DFT's, to 45% of their starting temperature, and then to 300 K in a few ps. r²SCAN+rVV10 then relaxed each glass's atoms and volume at 0 K. Springs kept the hot anions from pairing. So fast a quench leaves more disorder than a real glass has, and the composition may really crystallise or unmix. VASP then calculated the cells in r²SCAN+rVV10 at one k-point, without spin. A cell counts as relaxed if no force is over 0.15 eV/Å. A learned potential proposes how the ions follow a strain or a field, and directions in which it slides are pinned. That can leave one cell's modulus a fifth too high. The moduli are Voigt's averages, an upper bound. Neighbours are counted within 1.32 times the cation's usual distance to its three nearest anions, and their means are over the cations. The mean bond length averages each kind of bond's median. The formation energy is from the elements' crystals and molecules, whose runs had their own cutoff and k-meshes, with no correction. The electrons' responses are plain r²SCAN's. The spectrum is of independent electrons on a finer mesh, with the empty bands raised by HSE06's shift. Tauc's line is fitted where α is 30,000 to 200,000 per cm, and no gap is given where it ends well below the cells' lowest transitions. The index is at 633 nm, from ε∞ in a finite field, with that spectrum's dispersion.", "check_against_measurements": {"summary": "Against measurements on dense films and bulk glasses of oxides and oxynitrides, this method's mean error, and its root-mean-square error in a change, were: density 1% low and 5% (45 cases); Young's modulus 18% low and 21% (29 cases); index 1% high and 3% (34 cases); dielectric constant κ 3% low and 37% (76 cases); Tauc gap 13% low and 23% (31 cases, and 1 with no value). Over amorphous materials of all sorts, they were 1% high and 2% for 50 bond lengths, and 1% high and 13% for 53 coordination numbers. No formation energy or thermal conductivity was compared.", "properties": {"density": {"bar": "met", "least_change_taken_as_resolved": "12%"}, "Young's modulus": {"bar": "missed, with an error in a change of 21% (23% among films), against a bar of 11% and 64% for predicting no change", "least_change_taken_as_resolved": "26%"}, "refractive index": {"bar": "missed, with an error in a change of 4.1% among films, against a bar of 3.5% and 19% for predicting no change", "least_change_taken_as_resolved": "7%"}, "dielectric constant κ": {"bar": "missed, with an error in a change of 37% (45% among films), against a bar of 15% and 90% for predicting no change", "least_change_taken_as_resolved": "57%"}, "Tauc gap": {"bar": "missed, with an error in a change of 23%, against a bar of 9% and 39% for predicting no change", "least_change_taken_as_resolved": "26%"}, "mean bond length": {"bar": "missed, with an error in a change of 2.7% among films, against a bar of 2% and 22% for predicting no change", "least_change_taken_as_resolved": "4%"}, "mean coordination number": {"bar": "missed, with an error in a change of 13% (15% among films), against a bar of 10% and 69% for predicting no change", "least_change_taken_as_resolved": "17%"}}}, "density_g_per_cm3": {"mean": 3.89, "standard_error": 0.024, "cells": 6}, "youngs_modulus_gpa": {"mean": 147.073, "standard_error": 4.052, "cells": 6}, "refractive_index": {"mean": 1.86, "standard_error": 0.005, "cells": 4}, "static_dielectric_constant": {"mean": 12.126, "standard_error": 0.224, "cells": 4}, "tauc_gap_ev": {"mean": 4.487, "standard_error": 0.056, "cells": 4}, "mean_coordination": {"mean": 5.084, "standard_error": 0.016, "cells": 6}, "mean_bond_length_angstrom": {"mean": 1.901, "standard_error": 0.002, "cells": 6}, "formation_energy_ev_per_atom": {"mean": -3.252, "standard_error": 0.003, "cells": 6}, "reuss_lower_bound_on_youngs_modulus_gpa": 130.138, "neighbours": {"Al": {"O": {"number": 4.665, "median_distance_angstrom": 1.814}}, "Nb": {"O": {"number": 5.783, "median_distance_angstrom": 1.987}}, "O": {"Al": {"number": 2.05, "median_distance_angstrom": 1.814}, "Nb": {"number": 0.35, "median_distance_angstrom": 1.987}, "Zr": {"number": 0.624, "median_distance_angstrom": 2.14}}, "Zr": {"O": {"number": 6.583, "median_distance_angstrom": 2.14}}}, "spectrum": {"note": "Near and below the gap it includes the defect states that so fast a quench leaves.", "photon_energy_ev": [3.5, 4.0, 4.5, 5.0, 5.5, 6.0, 6.5, 7.0, 7.5], "epsilon_2": [0.0, 0.0, 0.015, 0.167, 0.472, 0.936, 1.454, 1.936, 2.34]}, "notes_on_the_results": {"remarks": ["HSE06's highest filled and lowest empty levels at Γ, which may be a defect's, lie 4.18, 4.75, 4.77, 4.50 eV apart in the cells. It puts the six levels on each side of the gap 1.18 eV further apart, on average, than r²SCAN does.", "Tauc's line is fitted to the cells' mean r²SCAN spectrum of independent electrons, raised by that much, where α is 30,000 to 200,000 cm⁻¹. α first reaches 10,000 cm⁻¹ at 4.80 eV and 100,000 cm⁻¹ at 5.85 eV.", "The cells' own indices are 1.873, 1.861, 1.856, 1.850, and those cells' mean density is 3.896 g/cm³."]}, "run_times": ["melt and quench on the learned potential PET-MAD-S 1.6 (with VASP's single points, to correct its pressure), 6 runs (96 to 102 atoms): 5,829 to 11,498 s each on 4 vCPUs (AMD EPYC, Intel Xeon).", "r²SCAN+rVV10 relaxation in VASP, 6 runs (96 to 102 atoms): 209 to 369 s each on 16 vCPUs (AMD EPYC, Intel Xeon).", "r²SCAN response to a field in VASP, 4 runs (96 to 102 atoms): 649 to 1,928 s each on 16 vCPUs (AMD EPYC, Intel Xeon).", "r²SCAN+rVV10 force constants in VASP, 4 runs (96 to 102 atoms): 401 to 629 s each on 16 vCPUs (AMD EPYC, Intel Xeon).", "r²SCAN+rVV10 elastic constants in VASP, 6 runs (96 to 102 atoms): 718 to 1,070 s each on 16 vCPUs (AMD EPYC, Intel Xeon).", "HSE06 levels in VASP, 4 runs (96 to 102 atoms): 94 to 204 s each on 16 vCPUs (AMD EPYC, Intel Xeon).", "r²SCAN optical spectrum in VASP, 4 runs (96 to 102 atoms): 454 to 667 s each on 16 vCPUs (AMD EPYC)."]}